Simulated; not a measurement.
{"formula": "Sr3Ca2Mg", "space_group": "Cmmm", "property": "electric field gradients and quadrupole couplings", "method": {"name": "r²SCAN", "program": "dft", "known_error": "In our tests on 74 crystals, 83 quadrupole couplings of various elements lay typically 10% from the measured ones, and within 25% four times in five, though small ones can be far off."}, "notes": ["The gradients are for atoms at rest. Vzz is the tensor's principal value of largest size. A coupling is the size of eQVzz/h, for the isotope's tabulated quadrupole moment Q (Stone, IAEA, INDC(NDS)-0833, 2021). A site's number counts its element's sites in the structure's order."], "caution": "Some of these results are doubtful; see the notes after them.", "values": {"sites": {"Sr1": {"Vzz_1e21_V_per_m2": 1.5, "asymmetry": 0.58, "isotope": "87Sr", "quadrupole_coupling_size_MHz": 11.0, "highest_NQR_line_MHz": 1.79}, "Sr2": {"Vzz_1e21_V_per_m2": 1.25, "asymmetry": 0.35, "isotope": "87Sr", "quadrupole_coupling_size_MHz": 9.23, "highest_NQR_line_MHz": 1.52}, "Ca1": {"Vzz_1e21_V_per_m2": -0.86, "asymmetry": 0.0, "isotope": "43Ca", "quadrupole_coupling_size_MHz": 0.844, "highest_NQR_line_MHz": 0.181}, "Ca2": {"Vzz_1e21_V_per_m2": null}, "Ca3": {"Vzz_1e21_V_per_m2": 0.35, "asymmetry": 0.06, "isotope": "43Ca", "quadrupole_coupling_size_MHz": 0.341, "highest_NQR_line_MHz": 0.073}, "Mg": {"Vzz_1e21_V_per_m2": -0.39, "asymmetry": 0.05, "Vzz_axis": "along a", "isotope": "25Mg", "quadrupole_coupling_size_MHz": 1.88, "highest_NQR_line_MHz": 0.564}}}, "structure": {"cell": {"a": 6.056, "b": 18.236, "c": 9.867}, "sites": [["Sr", "4k", 0, 0, 0.265], ["Sr", "8n", 0, 0.326, 0.2845], ["Ca", "2b", 0.5, 0, 0], ["Ca", "2c", 0.5, 0, 0.5], ["Ca", "4i", 0, 0.1672, 0], ["Mg", "4j", 0, 0.1535, 0.5]], "relaxed_in": "r²SCAN", "starting_structure": "a calculated one from the Alexandria database"}, "ground_state": {"method": "r²SCAN", "program": "dft", "energy_above_hull_meV_per_atom": 60, "magnetic_order": "none"}, "notes_on_the_results": {"notes": ["In 10²¹ V/m², Vzz comes out as −0.18 (asymmetry 0.46) at Ca2. That isn't given as a value, since it changes much with the k-points.", "At Mg, a coarser mesh of k-points changes the gradient by 11%.", "At Sr1, Sr2, Ca1 and Ca3, a coarser mesh of k-points may change the gradient by up to a quarter, or by 0.04 × 10²¹ V/m² where it is small."]}, "run_times": {"this_property": ["r²SCAN single point with electric field gradients, 2 runs (12 atoms): 9 s (162 k-points) and 24 s (384 k-points) on 16 vCPUs (AMD EPYC)."]}}